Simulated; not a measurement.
{"formula": "W3RuIr2", "space_group": "P4/mmm", "property": "plasma frequency and Fermi velocity", "method": {"name": "r²SCAN", "program": "The DFT code and BoltzTraP2 26.3.1", "known_error": "In our tests on 28 metals, its plasma frequencies missed the measured ones by 13% in the median and were mostly too high, most of all in the magnets Fe and FeSn, at 1.7 and 2.6 times the measured."}, "notes": ["BoltzTraP2 interpolated the bands from 546 irreducible k-points. The sums over the Fermi surface are at 300 K, without spin–orbit coupling. The plasma frequency is Drude's, unscreened. All electrons are taken to have one mean free path λ, which isn't calculated. Correlations that make electrons heavier are left out."], "values": {"plasma_frequency_eV": 7.02, "rms_fermi_velocity_1e5_m_per_s": 6.93, "resistivity_times_mean_free_path_1e-16_ohm_m2": 7.3, "lowest_plasma_frequency_eV": 4.93, "highest_plasma_frequency_eV": 7.86, "resistivity_times_mean_free_path_along_best_axis_1e-16_ohm_m2": 5.72, "resistivity_times_mean_free_path_along_worst_axis_1e-16_ohm_m2": 16.3}, "structure": {"cell": {"a": 2.766, "c": 11.639}, "sites": [["W", "1a", 0, 0, 0], ["W", "2g", 0, 0, 0.336], ["Ru", "1d", 0.5, 0.5, 0.5], ["Ir", "2h", 0.5, 0.5, 0.166]], "relaxed_in": "r²SCAN", "starting_structure": "a calculated one from the Alexandria database"}, "ground_state": {"method": "r²SCAN", "program": "dft", "energy_above_hull_meV_per_atom": 70, "magnetic_order": "none"}, "notes_on_the_results": {"notes": ["The plasma frequency is 7.86 eV in the ab plane and 4.93 along c, with a root mean square of 7.02. On their own k-mesh, these sums have 0.58 states per eV and atom at the Fermi level.", "The resistivity times λ is 5.72 × 10⁻¹⁶ Ω m² in the ab plane and 16.3 along c, with a harmonic mean of 7.30."]}, "run_times": {"this_property": ["r²SCAN single point with band energies, 4 runs (6 atoms, 484 k-points): from 13 s (bands at 98 k-points) to 32 s (bands at 320 k-points) on 4 vCPUs, summing to 85 s.", "r²SCAN single point with band energies (6 atoms, 484 k-points, bands at 546 k-points): 8 s on 16 vCPUs (AMD EPYC).", "BoltzTraP2, band interpolation and Boltzmann transport, 3 runs (6 atoms, 10 bands): from 15 s (98 irreducible k-points) to 23 s (225 irreducible k-points) on 4 vCPUs (AMD EPYC), summing to 54 s.", "Together these used 11 vCPU-minutes."]}}